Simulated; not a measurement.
{"formula": "MgSnF6", "space_group": "P312", "property": "spin–orbit splittings at the band edges", "method": {"name": "r²SCAN with spin–orbit coupling", "program": "dft", "known_error": "In our tests on 11 semiconductors with no atom heavier than tellurium, r²SCAN's split-off energies were typically 5% under the measured ones (in Carrier and Wei, arXiv:cond-mat/0403409), while its gaps are usually too narrow, and its spin splittings have had only one test against measurement (Sakano et al., arXiv:1205.3005)."}, "notes": ["The bands, and so the gap, were made self-consistent with spin–orbit coupling, with no atom moved.", "The remaining notes are on the crystal's structure and ground state.", "The gap of a halide in r²SCAN is typically 25 to 35% too narrow, by our tests."], "caution": "The crystal's structure or ground state is in some doubt; see the notes after the results.", "structure": {"cell": {"a": 4.941, "c": 4.707}, "sites": [["Mg", "1a", 0, 0, 0], ["Sn", "1d", "1/3", "2/3", 0.5], ["F", "6l", 0.0217, 0.3343, 0.2522]], "relaxed_in": "r²SCAN", "starting_structure": "a calculated one from the Alexandria database"}, "values": {"r²SCAN_gap_without_the_coupling_eV": 6.13, "r²SCAN_gap_with_the_coupling_eV": 6.12, "valence_top_at": "A", "conduction_bottom_at": "Γ", "valence_spin_splitting_meV": 0, "valence_spin_splitting_coefficient_α_eV_Å": "under 0.05", "conduction_spin_splitting_meV": 0, "conduction_spin_splitting_coefficient_α_eV_Å": "under 0.05"}, "ground_state": {"method": "r²SCAN", "program": "dft", "energy_above_hull_meV_per_atom": 17, "magnetic_order": "none"}, "notes_on_the_results": {"notes": ["Without the coupling, neither edge is a threefold level that lies clear of the other bands, so no split-off energy is given.", "Spins at the valence edge: the band's two branches lie within 1 meV of each other. Near A they have no splitting that is linear in k, or one with a coefficient under 0.05 eV Å. The fit gives about 0.028, which is too small to be resolved here.", "Spins at the conduction edge: the band's two branches lie within 1 meV of each other. Near Γ they have no splitting that is linear in k, or one with a coefficient under 0.05 eV Å.", "The remaining notes are on the crystal's structure and ground state.", "The crystal lies 17 meV per atom above another structure of this formula, one from the Materials Project in space group R-3."]}, "run_times": {"this_property": ["r²SCAN+SOC single point with band energies (8 atoms, 5×5×5 k-mesh, with a search for the band edges over many further k-points): 7 s on 16 vCPUs (AMD EPYC)."]}}